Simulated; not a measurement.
{"step": "cyclo[C(CH3)CH(O)CHCHCH]* → cyclo[C(CH3)CH(O)CHCCH]* + H*", "face": "Ir(100)", "about": "Part of a network of reactions for the thermal atomic layer deposition of Ir on itself. The slab was cut from the crystal at rev-vdW-DF2's lattice (a = 3.859 Å), and is 7.7 Å thick, with its lowest 60% of atoms held. In rev-vdW-DF2 its surface energy is 22% above that of the lowest face that was tried, (111). In rev-vdW-DF2's tests of this slab with Cl, CO and an adatom, a finer k-mesh than the energies' moved an energy of adsorption by up to 0.009 eV (0.5%), a wider cell (where the site was the same) by 0.02 eV (0.9%), and more held layers by 0.06 eV (3.3%), where the percentages are of those energies' mean size. This face is as it was cut. A real clean Ir(100) takes on a denser, nearly hexagonal top layer, which many adsorbates undo, and which wasn't calculated.", "method": "Plane-wave PAW DFT in our DFT code. rev-vdW-DF2 made the structures and vibrations, from starts that learned potentials proposed, and r²SCAN+rVV10, optB88-vdW and RPBE are single points on those structures. optB88-vdW is close kin to rev-vdW-DF2, so their agreement shows little, and RPBE has no dispersion, so it binds large fragments too weakly. A star marks what is adsorbed. Each fragment is alone in its cell on a clean face, where a film that grows is crowded and rough. Energies are electronic, with no zero-point energy unless they say so. The slab is Ir80, with its lowest 48 atoms held, in a cell of 1.19 nm² by 25 Å, with a dipole correction. Its k-mesh is 2×2 shifted for structures and 3×3 shifted for energies, which are extrapolated from a Gaussian smearing of 0.2 eV. Each energy had a search for lower electronic states. rev-vdW-DF2's also tested for a magnet, and the other methods have spin only where it found one. Wavenumbers are with the slab held still, so by the reduced mass the stretch of a bond to one of its atoms is too low, by up to about half where that atom is much the lighter. Reactants and products are each at their lowest found, and apart, from runs that aren't among those timed here. Atoms count as bonded within 1.22 times the sum of their covalent radii plus 0.1 Å, and hollows of different stacking aren't told apart.", "search": "The learned potential PET-MAD began 18 scans and 40 guesses with the bonds half made, and refined the lowest, which it also tried at 24 other places. Another learned potential climbed from 32 copies of the lowest tops. DFT tried 1 of the lowest paths, and a lower one may exist. Moves between sites and conformers are taken to be faster than the step. One calculator jumped between all these structures, which is the likely cause of any warning on its trajectory's energy.", "known_errors": ["Against 15 barriers of small molecules on Ru, Rh, Ir and NiAl, derived from measurements (three are those of functionals that match molecular beams, one of them RPBE), the mean absolute error was 0.41 eV (46% of the mean size) in rev-vdW-DF2, 0.50 (55%) in r²SCAN+rVV10, 0.35 (39%) in optB88-vdW and 0.16 (18%) in RPBE. On average rev-vdW-DF2 put the 7 from the gas 0.56 eV (77%) too low, the 5 splittings on the surface 0.29 eV (31%) too low and the 3 recombinations 0.28 eV (22%) too high. In rev-vdW-DF2, 29 differences between them of over 0.2 eV (0.87 on average) were 58% off, and 86% had the right sign. So rev-vdW-DF2 missed our pass mark (0.2 eV and 25%, with differences under 50% off and 85% right in sign). RPBE met it. Trends between faces are barely tested. No measured case had a halogen, a precursor or a large ligand, or was on Mo or a silicide.", "A random 162 steps were searched again on PET-MAD alone, about three times as hard and from another seed. In rev-vdW-DF2 its top was over 0.1 eV lower (about 14% of a typical barrier) in 24, and that much higher in 11. Only 10 of the lower ones were converged saddles that lead to the products, and those were at most 0.5 eV lower.", "As a test of the program alone, VASP made r²SCAN+rVV10 single points on the same structures for 1099 steps of smaller fragments without spin. Its barriers differed from our DFT code's by a mean 0.004 eV (0.6% of their mean size), and by at most 0.03."], "outcome": "The top is a saddle that was converged on DFT's forces, with a negative curvature along its mode. DFT relaxations from its two sides gave the structures before and after it. Those could stop at 0.05 eV/Å, so either may be a shelf and no true minimum.", "top_above_the_reactants_eV": {"rev-vdW-DF2": 0.84, "r²SCAN+rVV10": 0.85, "optB88-vdW": 0.95, "RPBE": 0.92, "range": "0.11 eV, 12% of their mean size (0.11 eV without RPBE)"}, "reaction_energy_eV": {"rev-vdW-DF2": 0.26, "r²SCAN+rVV10": 0.2, "optB88-vdW": 0.36, "RPBE": 0.35, "range": "0.16 eV, 55% of their mean size (0.16 eV without RPBE)", "signs": "agree"}, "rates": {"about": "By transition-state theory, at kT/h over the highest in free energy of the top and the two sides, with no tunnelling, diffusion or count of equivalent paths. Where two fragments meet, a constant is per site, and is to be multiplied by both coverages. The adsorbate's atoms vibrate harmonically on a rigid slab, with imaginary modes and those under 50 cm⁻¹ raised to that, which understates the entropy of what is loosely bound.", "°C": [200, 300, 400], "forward": {"rev-vdW-DF2_zero_point_change_to_the_top_eV": -0.2, "rev-vdW-DF2_prefactor_over_the_top_at_300_°C_per_s": "8.8e+12", "log10_rate_constant_per_s": {"rev-vdW-DF2": [5.9, 7.2, 8.2], "r²SCAN+rVV10": [5.9, 7.2, 8.2], "optB88-vdW": [4.8, 6.3, 7.4], "RPBE": [5.1, 6.5, 7.6], "range": [1.1, 0.9, 0.8], "range_without_RPBE": [1.1, 0.9, 0.8]}}, "backward": {"rev-vdW-DF2_zero_point_change_to_the_top_eV": -0.01, "rev-vdW-DF2_prefactor_over_the_top_at_300_°C_per_s": "9.4e+12", "log10_rate_constant_per_s": {"rev-vdW-DF2": [6.9, 8.0, 8.8], "r²SCAN+rVV10": [6.2, 7.4, 8.3], "optB88-vdW": [6.8, 7.9, 8.7], "RPBE": [7.0, 8.1, 8.8], "range": [0.8, 0.7, 0.5], "range_without_RPBE": [0.7, 0.6, 0.5]}}}, "in_rev-vdW-DF2": {"apart": {"cyclo[C(CH3)CH(O)CHCHCH]*": "C to 1 Ir (×4); O to 2 Ir", "cyclo[C(CH3)CH(O)CHCCH]*": "C to 1 Ir (×2); C to 2 Ir (×2); O to 2 Ir", "H*": "H to 2 Ir"}, "along_the_path": {"before": {"eV_against_the_top_on_the_structures_mesh": -0.83, "parting_C8–H9_Å": 1.09, "bonded": "C to 1 Ir (×4); O to 2 Ir"}, "top": {"eV_against_the_top_on_the_structures_mesh": 0.0, "parting_C8–H9_Å": 1.6, "bonded": "C to 1 Ir (×2); C to 2 Ir (×2); H to 1 Ir; O to 2 Ir"}, "after": {"eV_against_the_top_on_the_structures_mesh": -0.62, "parting_C8–H9_Å": 2.97, "bonded": "C to 1 Ir (×2); C to 2 Ir (×2); H to 2 Ir; O to 2 Ir"}}, "at_the_top": {"bonds_to_the_slab_Å": {"C5–Ir(s)": [2.11], "C6–Ir(s)": [2.2, 2.48], "C8–Ir(s)": [2.15, 2.15], "H9–Ir(s)": [1.67], "C10–Ir(s)": [2.07], "O14–Ir(s)": [2.13, 2.23]}, "own_bonds_Å": {"C1–C5": 1.51, "C5–C6": 1.47, "C6–C8": 1.49, "C8–C10": 1.47, "C5–C12": 1.54, "C10–C12": 1.55, "C12–O14": 1.47}, "bader_charge_e": -0.69, "bader_charges_e": {"C1": 0.03, "C5": -0.07, "C6": -0.17, "C8": -0.19, "C10": -0.1, "C12": 0.44, "O14": -0.9}, "work_function_eV": {"clean": 5.81, "with_it": 4.84}, "d_band_centre_of_the_bonded_atoms_when_clean_eV": -2.02, "largest_move_of_a_slab_atom_Å": 0.24, "wavenumbers_cm-1": "908i 130 159 209 225 243 298 342 371 418 431 457 508 554 570 633 719 757 814 834 868 914 936 969 1012 1094 1119 1156 1200 1229 1250 1295 1353 1414 1424 1872 2887 2901 2906 2975 3003 3069", "structure_Å": "C1 0.00 0.00 3.03; H2 0.33 1.04 2.93; H3 0.85 -0.65 2.78; H4 -0.27 -0.17 4.09; C5 -1.19 -0.28 2.15; C6 -1.59 -1.64 1.79; H7 -1.06 -2.50 2.25; C8 -3.06 -1.68 1.58; H9 -3.78 -3.07 1.89; C10 -3.61 -0.41 2.05; H11 -4.57 -0.31 2.57; C12 -2.46 0.56 2.41; H13 -2.51 0.86 3.47; O14 -2.44 1.84 1.69; Ir(s) -0.91 -0.44 0.07; Ir(s) -0.92 -3.25 0.02; Ir(s) -3.73 -3.22 0.23; Ir(s) -3.76 -0.41 -0.01; Ir(s) -3.77 2.25 0.07; Ir(s) -0.95 2.26 0.08"}}, "run_times": ["a search for a fragment's poses with the learned potential PET-MAD (94 atoms): 668 s on 16 vCPUs (AMD EPYC).", "a search for a step's saddles with the learned potential PET-MAD (94 atoms): 1,079 s on 16 vCPUs (Intel Xeon).", "rev-vdW-DF2 search for a saddle and its ends in our DFT code, with the learned potential PET-MAD choosing the steps (94 atoms): 1,451 s on 16 vCPUs (Intel Xeon).", "rev-vdW-DF2 relaxation of a slab in our DFT code (80 atoms): 58 s on 16 vCPUs (Intel Xeon).", "rev-vdW-DF2 single point on a slab in our DFT code, with a search for lower electronic states, 3 runs (80 to 94 atoms): 29 to 794 s each on 16 vCPUs (AMD EPYC, Intel Xeon).", "r²SCAN+rVV10 single point on a slab in our DFT code, with a search for lower electronic states, 2 runs (80 to 94 atoms): 193 to 564 s each on 16 vCPUs (AMD EPYC, Intel Xeon).", "optB88-vdW single point on a slab in our DFT code, with a search for lower electronic states, 2 runs (80 to 94 atoms): 49 to 171 s each on 16 vCPUs (AMD EPYC, Intel Xeon).", "RPBE single point on a slab in our DFT code, with a search for lower electronic states, 2 runs (80 to 94 atoms): 56 s each on 16 vCPUs (AMD EPYC).", "searches for saddles and their ends with a learned potential, and not DFT (94 atoms): 5 s on one shared H100.", "rev-vdW-DF2 force constants of an adsorbate by finite differences in our DFT code, 3 runs (94 atoms): 588 to 701 s each on 16 vCPUs (AMD EPYC)."]}